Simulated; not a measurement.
{"material": "Zn(0001) on S-ended Ti₂SC(0001) (211 MAX structure)", "family": "metal films on conducting carbides and nitrides", "design": {"metal": "Zn(0001)", "substrate": "Ti2SC(0001):S"}, "interface": "Zn(0001) on S-ended Ti₂SC(0001) (211 MAX structure)", "metal_structure": "hcp", "model": "A clean film on a clean face, at 0 K. It is strained to a common cell with at least six of its atoms to a layer, and never to a smaller one or a multiple of that, even where the two lattices match, so it usually meets the face at many different sites. The work of adhesion is the work to part them, or twice the metal's surface energy if that is less. The contact angle follows from it by the Young–Dupré equation.", "method": "r²SCAN+rVV10 with PAW at 450 eV, in the DFT code. The learned potential PET-MAD searched for the face's reconstruction and the film's placing, and DFT relaxed the lowest that it found, with the ceramic's lower half held and the film's outer layers rigid. There is no dipole correction. Each material's crystal and surface energy, and an insulator's band edges, were calculated once beforehand, and aren't among this design's timed runs.", "check_against_measurements": {"summary": "The work of adhesion was compared with published wetting, mostly read at second hand (Samsonov 1980, Xiao 1996, Nicholas 1998, Frage 2002, and others). Nearly all is of liquid drops, whose works were divided by 0.78, the median ratio of the liquids' measured tensions to the calculated surface energies. Only six pairs on these crystals were scored, too few for a verdict. Changes between Ag, Cu, Co and Ni on TiN were 0.89 J/m² off, against 1.68 for predicting none. The one change of substrate was 2.7 J/m² off, against a single doubtful angle for Co on ZrN, so the least change is supported only for a change of metal. On TiN and TiC, Ag, Cu, Co and Sn came out 0.5 to 1.2 J/m² too high. Pairs that reacted in the laboratory or were disputed were left out, though some are allowed here, such as Co on TiC. The angle was not scored, and the height is unchecked. Those six are all on the rock salt structure. Two that were found later, Cu on Mo₂C and Ag on Ti₂SnC, were missed by 0.1 and 0.2 J/m². The second was calculated to wet fully, so its value is just twice silver's surface energy. The other structures are unchecked, as are films of Sb, Bi and compounds.", "properties": {"work of adhesion": {"bar": "missed, with an error in a change of 1.30 J/m² where at most 0.45 was allowed, on 4 independent changes where 8 were needed", "least_change_taken_as_resolved": "1.5 J/m²"}}}, "warnings": ["This face's ending names its highest atoms, or an ionic crystal's highest cation, which needn't make up its whole outer plane."], "work_of_adhesion_J_per_m2": 1.09, "work_to_part_J_per_m2": 1.09, "work_to_part_before_sides_relax_J_per_m2": 1.22, "work_to_part_by_PET_MAD_J_per_m2": 0.61, "given_back_as_sides_relax_J_per_m2": {"film": 0.08, "ceramic": 0.05}, "contact_angle_degrees": 27, "metal_surface_energy_J_per_m2": 0.58, "ceramic_surface_energy_mean_of_both_faces_J_per_m2": 2.76, "first_layer_above_highest_ceramic_atom_angstrom": 2.57, "first_layer_to_nearest_ceramic_atom": {"Zn–S": {"least_angstrom": 2.42, "mean_angstrom": 2.82, "film_atoms": 13, "film_atoms_near_the_least": 7, "near_means_within_angstrom": 0.35}, "Zn–Ti": {"least_angstrom": 4.12, "mean_angstrom": 4.31, "film_atoms": 13, "film_atoms_near_the_least": 10, "near_means_within_angstrom": 0.35}, "Zn–C": {"least_angstrom": 5.26, "mean_angstrom": 5.47, "film_atoms": 13, "film_atoms_near_the_least": 10, "near_means_within_angstrom": 0.35}}, "in_the_top_angstrom_of_a_cell_of_the_bare_face": "1 S", "area_angstrom2": 79.6, "film_principal_strains": [0.0158, 0.0158], "angle_as_laid_between_film_shortest_in_plane_bond_and_face_shortest_repeat_degrees": 13.9, "k_mesh": [3, 3, 1], "crystals": ["Ti₂SC is indexed in P63/mmc, with a = 3.195 Å, c = 11.201 Å, as DFT relaxed it. It started from the Crystallography Open Database's entry 9008971, which PET-MAD relaxed first."], "structure_relaxed_by_PET_MAD": {"cell_angstrom": [[-4.793, -8.302, 0.0], [9.586, 0.0, 0.0], [0.0, 0.0, 30.386]], "elements": ["S", "S", "S", "S", "S", "S", "S", "S", "S", "Ti", "Ti", "Ti", "Ti", "Ti", "Ti", "Ti", "Ti", "Ti", "C", "C", "C", "C", "C", "C", "C", "C", "C", "Ti", "Ti", "Ti", "Ti", "Ti", "Ti", "Ti", "Ti", "Ti", "S", "S", "S", "S", "S", "S", "S", "S", "S", "Ti", "Ti", "Ti", "Ti", "Ti", "Ti", "Ti", "Ti", "Ti", "C", "C", "C", "C", "C", "C", "C", "C", "C", "Ti", "Ti", "Ti", "Ti", "Ti", "Ti", "Ti", "Ti", "Ti", "Zn", "Zn", "Zn", "Zn", "Zn", "Zn", "Zn", "Zn", "Zn", "Zn", "Zn", "Zn", "Zn", "Zn", "Zn", "Zn", "Zn", "Zn", "Zn", "Zn", "Zn", "Zn", "Zn", "Zn", "Zn", "Zn", "Zn", "Zn", "Zn", "Zn", "Zn", "Zn", "Zn", "Zn", "Zn", "Zn", "Zn", "Zn", "Zn", "Zn", "Zn", "Zn", "Zn", "Zn", "Zn", "Zn", "Zn", "Zn", "Zn", "Zn", "Zn", "Zn"], "positions_angstrom": [[7.988, -0.924, 14.923], [1.591, -0.941, 14.936], [4.772, -0.921, 14.935], [6.382, -3.671, 14.938], [0.012, -3.707, 14.94], [3.199, -3.688, 14.907], [4.806, -6.44, 14.938], [-1.598, -6.458, 14.935], [1.618, -6.455, 14.939], [6.394, -1.837, 13.395], [-0.006, -1.848, 13.397], [3.19, -1.845, 13.377], [4.798, -4.608, 13.381], [-1.597, -4.618, 13.408], [1.602, -4.618, 13.383], [3.203, -7.383, 13.4], [-3.189, -7.376, 13.406], [-0.002, -7.373, 13.407], [9.592, -0.001, 12.173], [3.198, 0.004, 12.171], [6.393, 0.004, 12.173], [7.989, -2.769, 12.173], [1.596, -2.768, 12.163], [4.797, -2.763, 12.162], [6.397, -5.535, 12.172], [-0.0, -5.536, 12.172], [3.201, -5.537, 12.164], [7.99, -0.92, 11.066], [1.596, -0.92, 11.067], [4.796, -0.918, 11.067], [6.394, -3.686, 11.068], [-0.001, -3.688, 11.068], [3.197, -3.688, 11.061], [4.796, -6.458, 11.068], [-1.596, -6.455, 11.069], [1.6, -6.458, 11.068], [6.391, -1.845, 9.363], [0.0, -1.845, 9.363], [3.196, -1.845, 9.363], [4.793, -4.612, 9.363], [-1.598, -4.612, 9.363], [1.598, -4.612, 9.363], [3.196, -7.38, 9.363], [-3.195, -7.38, 9.363], [0.0, -7.38, 9.363], [7.989, -0.922, 7.686], [1.598, -0.922, 7.686], [4.793, -0.922, 7.686], [6.391, -3.69, 7.686], [0.0, -3.69, 7.686], [3.196, -3.69, 7.686], [4.793, -6.457, 7.686], [-1.598, -6.457, 7.686], [1.598, -6.457, 7.686], [4.793, -8.302, 6.503], [-1.598, -8.302, 6.503], [1.598, -8.302, 6.503], [7.989, -2.767, 6.503], [1.598, -2.767, 6.503], [4.793, -2.767, 6.503], [6.391, -5.534, 6.503], [0.0, -5.534, 6.503], [3.195, -5.534, 6.503], [6.39, -1.844, 5.5], [-0.0, -1.844, 5.5], [3.195, -1.844, 5.5], [4.793, -4.612, 5.5], [-1.598, -4.612, 5.5], [1.597, -4.612, 5.5], [3.195, -7.379, 5.5], [-3.196, -7.379, 5.5], [-0.0, -7.379, 5.5], [8.431, -2.358, 17.821], [5.877, -3.068, 17.417], [7.673, -4.942, 17.835], [1.444, -1.667, 17.409], [3.253, -3.643, 17.403], [5.075, -5.621, 17.459], [-2.61, -7.478, 17.809], [0.629, -4.236, 17.422], [2.456, -6.197, 17.47], [4.358, -8.114, 17.833], [-0.067, -6.823, 17.832], [6.583, -0.468, 17.826], [4.067, -1.075, 17.394], [6.944, -1.957, 20.185], [4.369, -2.587, 19.99], [6.192, -4.488, 20.16], [9.554, -1.306, 20.185], [1.8, -3.216, 20.005], [3.628, -5.123, 20.051], [5.47, -7.034, 20.171], [-0.77, -3.856, 20.177], [1.069, -5.756, 20.158], [2.891, -7.672, 20.178], [-1.528, -6.414, 20.216], [0.307, -8.347, 20.179], [2.535, -0.688, 20.151], [8.431, -2.366, 22.515], [5.85, -3.004, 22.515], [7.694, -4.92, 22.515], [1.426, -1.727, 22.515], [3.269, -3.643, 22.515], [5.112, -5.559, 22.515], [-2.63, -7.474, 22.515], [0.688, -4.281, 22.515], [2.532, -6.197, 22.515], [4.375, -8.113, 22.515], [-0.049, -6.836, 22.515], [6.587, -0.45, 22.515], [4.006, -1.088, 22.515], [6.956, -1.94, 24.886], [4.375, -2.578, 24.886], [6.219, -4.494, 24.886], [9.537, -1.301, 24.886], [1.794, -3.217, 24.886], [3.638, -5.133, 24.886], [5.481, -7.049, 24.886], [-0.787, -3.856, 24.886], [1.057, -5.771, 24.886], [2.9, -7.687, 24.886], [-1.524, -6.41, 24.886], [0.319, -8.326, 24.886], [2.532, -0.662, 24.886]]}, "structure_relaxed_by_DFT": {"cell_angstrom": [[-4.793, -8.302, 0.0], [9.586, 0.0, 0.0], [0.0, 0.0, 30.386]], "elements": ["S", "S", "S", "S", "S", "S", "S", "S", "S", "Ti", "Ti", "Ti", "Ti", "Ti", "Ti", "Ti", "Ti", "Ti", "C", "C", "C", "C", "C", "C", "C", "C", "C", "Ti", "Ti", "Ti", "Ti", "Ti", "Ti", "Ti", "Ti", "Ti", "S", "S", "S", "S", "S", "S", "S", "S", "S", "Ti", "Ti", "Ti", "Ti", "Ti", "Ti", "Ti", "Ti", "Ti", "C", "C", "C", "C", "C", "C", "C", "C", "C", "Ti", "Ti", "Ti", "Ti", "Ti", "Ti", "Ti", "Ti", "Ti", "Zn", "Zn", "Zn", "Zn", "Zn", "Zn", "Zn", "Zn", "Zn", "Zn", "Zn", "Zn", "Zn", "Zn", "Zn", "Zn", "Zn", "Zn", "Zn", "Zn", "Zn", "Zn", "Zn", "Zn", "Zn", "Zn", "Zn", "Zn", "Zn", "Zn", "Zn", "Zn", "Zn", "Zn", "Zn", "Zn", "Zn", "Zn", "Zn", "Zn", "Zn", "Zn", "Zn", "Zn", "Zn", "Zn", "Zn", "Zn", "Zn", "Zn", "Zn", "Zn"], "positions_angstrom": [[7.989, -0.92, 14.916], [1.584, -0.957, 14.907], [4.766, -0.916, 14.91], [6.372, -3.654, 14.91], [0.014, -3.713, 14.912], [3.201, -3.687, 14.874], [4.814, -6.435, 14.911], [-1.597, -6.457, 14.931], [1.639, -6.452, 14.912], [6.399, -1.83, 13.368], [-0.014, -1.846, 13.37], [3.192, -1.84, 13.355], [4.8, -4.61, 13.358], [-1.598, -4.622, 13.389], [1.598, -4.617, 13.359], [3.205, -7.389, 13.369], [-3.184, -7.374, 13.386], [-0.007, -7.369, 13.386], [9.589, -0.001, 12.172], [3.195, 0.005, 12.173], [6.392, 0.005, 12.172], [7.986, -2.768, 12.172], [1.595, -2.77, 12.161], [4.794, -2.762, 12.161], [6.396, -5.534, 12.174], [-0.002, -5.536, 12.174], [3.2, -5.535, 12.162], [7.989, -0.922, 11.068], [1.596, -0.921, 11.074], [4.795, -0.916, 11.075], [6.394, -3.689, 11.075], [-0.005, -3.691, 11.075], [3.196, -3.69, 11.068], [4.798, -6.461, 11.074], [-1.597, -6.457, 11.075], [1.599, -6.458, 11.075], [6.391, -1.845, 9.363], [0.0, -1.845, 9.363], [3.196, -1.845, 9.363], [4.793, -4.612, 9.363], [-1.598, -4.612, 9.363], [1.598, -4.612, 9.363], [3.196, -7.38, 9.363], [-3.195, -7.38, 9.363], [0.0, -7.38, 9.363], [7.989, -0.922, 7.686], [1.598, -0.922, 7.686], [4.793, -0.922, 7.686], [6.391, -3.69, 7.686], [0.0, -3.69, 7.686], [3.196, -3.69, 7.686], [4.793, -6.457, 7.686], [-1.598, -6.457, 7.686], [1.598, -6.457, 7.686], [4.793, -8.302, 6.503], [-1.598, -8.302, 6.503], [1.598, -8.302, 6.503], [7.989, -2.767, 6.503], [1.598, -2.767, 6.503], [4.793, -2.767, 6.503], [6.391, -5.534, 6.503], [0.0, -5.534, 6.503], [3.195, -5.534, 6.503], [6.39, -1.844, 5.5], [-0.0, -1.844, 5.5], [3.195, -1.844, 5.5], [4.793, -4.612, 5.5], [-1.598, -4.612, 5.5], [1.597, -4.612, 5.5], [3.195, -7.379, 5.5], [-3.196, -7.379, 5.5], [-0.0, -7.379, 5.5], [8.404, -2.361, 17.694], [5.88, -3.102, 17.303], [7.656, -4.957, 17.735], [1.437, -1.66, 17.306], [3.239, -3.667, 17.296], [5.047, -5.668, 17.373], [-2.62, -7.491, 17.708], [0.603, -4.224, 17.361], [2.418, -6.231, 17.321], [4.341, -8.142, 17.71], [-0.078, -6.829, 17.734], [6.586, -0.478, 17.698], [4.082, -1.091, 17.31], [6.917, -1.971, 19.971], [4.349, -2.6, 19.822], [6.167, -4.499, 19.95], [9.549, -1.324, 19.968], [1.794, -3.231, 19.85], [3.614, -5.128, 19.861], [5.454, -7.041, 19.964], [-0.783, -3.867, 19.966], [1.057, -5.756, 19.95], [2.874, -7.671, 19.969], [-1.544, -6.424, 20.006], [0.29, -8.358, 19.965], [2.528, -0.705, 19.943], [8.414, -2.376, 22.25], [5.833, -3.014, 22.25], [7.677, -4.93, 22.25], [1.409, -1.737, 22.25], [3.252, -3.653, 22.25], [5.096, -5.569, 22.25], [-2.647, -7.484, 22.25], [0.671, -4.291, 22.25], [2.515, -6.207, 22.25], [4.358, -8.123, 22.25], [-0.066, -6.846, 22.25], [6.57, -0.46, 22.25], [3.99, -1.098, 22.25], [6.939, -1.95, 24.621], [4.358, -2.588, 24.621], [6.202, -4.504, 24.621], [9.52, -1.311, 24.621], [1.777, -3.227, 24.621], [3.621, -5.143, 24.621], [5.464, -7.059, 24.621], [-0.804, -3.866, 24.621], [1.04, -5.781, 24.621], [2.883, -7.697, 24.621], [-1.541, -6.42, 24.621], [0.302, -8.336, 24.621], [2.515, -0.672, 24.621]]}, "run_times": ["search of a film's placings with PET-MAD (124 atoms): 76 s on 16 vCPUs (AMD EPYC).", "r²SCAN+rVV10 relaxation of a slab, 5 runs (52 to 124 atoms): 33 to 347 s each on 16 vCPUs (AMD EPYC)."]}